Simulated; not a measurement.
{"material": "amorphous Nb₃₉Ti₃₄Hf₂₇ oxide", "family": "optical oxide films and glasses", "design": {"base": "Ti", "second": "Nb", "second_percent": 39, "third": "Hf", "third_percent": 27, "fourth": null, "fourth_percent": 0}, "nominal_atomic_percent": {"Hf": 8.45, "Nb": 12.21, "O": 68.7, "Ti": 10.64}, "method": "One cell of this glass, which learned potentials quenched from the melt and DFT then relaxed. One cell's values scatter about the glass's. Springs kept the hot anions from pairing. So fast a quench leaves more disorder than a real glass has, and the composition may really crystallise or unmix. VASP then calculated the cells in r²SCAN+rVV10 at one k-point, without spin. A cell counts as relaxed if no force is over 0.15 eV/Å. A learned potential proposes how the ions follow a strain or a field, and directions in which it slides are pinned. That can leave one cell's modulus a fifth too high. The moduli are Voigt's averages, an upper bound. Neighbours are counted within 1.32 times the cation's usual distance to its three nearest anions, and their means are over the cations. The mean bond length averages each kind of bond's median. The formation energy is from the elements' crystals and molecules, whose runs had their own cutoff and k-meshes, with no correction. The electrons' responses are plain r²SCAN's. The spectrum is of independent electrons on a finer mesh, with the empty bands raised by HSE06's shift. Tauc's line is fitted where α is 30,000 to 200,000 per cm, and no gap is given where it ends well below the cells' lowest transitions. The index is at 633 nm, from ε∞ in a finite field, with that spectrum's dispersion.", "check_against_measurements": {"summary": "Against measurements on dense films and bulk glasses of oxides and oxynitrides, this method's mean error, and its root-mean-square error in a change, were: density 1% low and 5% (45 cases); Young's modulus 18% low and 21% (29 cases); index 1% high and 3% (34 cases); dielectric constant κ 3% low and 37% (76 cases); Tauc gap 13% low and 23% (31 cases, and 1 with no value). Over amorphous materials of all sorts, they were 1% high and 2% for 50 bond lengths, and 1% high and 13% for 53 coordination numbers. No formation energy or thermal conductivity was compared.", "properties": {"density": {"bar": "met", "least_change_taken_as_resolved": "12%"}, "Young's modulus": {"bar": "missed, with an error in a change of 21% (23% among films), against a bar of 11% and 64% for predicting no change", "least_change_taken_as_resolved": "26%"}, "refractive index": {"bar": "missed, with an error in a change of 4.1% among films, against a bar of 3.5% and 19% for predicting no change", "least_change_taken_as_resolved": "7%"}, "dielectric constant κ": {"bar": "missed, with an error in a change of 37% (45% among films), against a bar of 15% and 90% for predicting no change", "least_change_taken_as_resolved": "57%"}, "Tauc gap": {"bar": "missed, with an error in a change of 23%, against a bar of 9% and 39% for predicting no change", "least_change_taken_as_resolved": "26%"}, "mean bond length": {"bar": "missed, with an error in a change of 2.7% among films, against a bar of 2% and 22% for predicting no change", "least_change_taken_as_resolved": "4%"}, "mean coordination number": {"bar": "missed, with an error in a change of 13% (15% among films), against a bar of 10% and 69% for predicting no change", "least_change_taken_as_resolved": "17%"}}}, "atoms_in_the_cell": {"Hf": 8, "Nb": 12, "O": 68, "Ti": 11}, "density_g_per_cm3": 5.355, "youngs_modulus_gpa": 81.615, "mean_coordination": 5.71, "mean_bond_length_angstrom": 1.986, "formation_energy_ev_per_atom": -3.204, "bulk_modulus_gpa": 45.775, "shear_modulus_gpa": 33.926, "failures": [], "structure_from_the_learned_potential": {"cubic_cell_side_angstrom": 10.905, "positions_angstrom": {"Hf": [[1.422, 9.939, 7.865], [6.756, 6.646, 1.548], [2.618, 2.787, 9.978], [6.176, 6.277, 8.217], [6.565, 4.855, 4.472], [9.519, 4.684, 5.794], [2.948, 6.506, 8.993], [7.743, 1.692, 4.386]], "Nb": [[3.551, 8.623, 1.093], [4.753, 1.63, 7.714], [0.073, 0.905, 4.035], [8.545, 5.407, 10.014], [5.493, 0.632, 0.288], [0.737, 10.887, 0.523], [9.12, 9.003, 2.876], [7.659, 0.385, 7.842], [9.214, 8.017, 7.807], [4.916, 10.378, 5.168], [1.926, 8.803, 4.168], [1.474, 2.421, 6.685]], "O": [[8.081, 6.051, 5.29], [6.682, 6.324, 10.225], [10.699, 8.873, 6.997], [0.096, 3.598, 6.737], [10.279, 4.827, 4.023], [5.138, 3.217, 6.605], [8.688, 6.25, 0.868], [3.041, 2.638, 7.942], [3.469, 2.619, 3.096], [7.661, 3.86, 0.067], [8.556, 9.723, 8.444], [4.539, 10.417, 1.358], [5.556, 4.907, 1.819], [3.44, 9.335, 10.157], [5.455, 8.641, 5.483], [3.028, 8.012, 2.83], [9.027, 1.626, 8.241], [1.942, 1.372, 0.272], [6.327, 6.825, 3.632], [0.133, 1.234, 2.244], [7.366, 0.393, 0.67], [1.759, 9.7, 1.449], [1.22, 7.122, 4.722], [7.665, 8.473, 1.974], [5.643, 10.715, 7.162], [7.935, 0.49, 6.076], [10.111, 7.397, 2.838], [9.886, 10.008, 1.283], [1.517, 1.742, 4.767], [3.107, 3.871, 0.739], [2.594, 5.515, 2.456], [1.659, 7.868, 8.368], [0.814, 0.636, 6.854], [0.158, 5.093, 1.28], [2.629, 7.017, 0.132], [5.645, 5.859, 6.203], [5.964, 10.345, 9.646], [6.078, 2.887, 3.874], [4.47, 5.144, 8.386], [3.313, 10.724, 7.989], [7.875, 3.532, 5.453], [9.464, 7.132, 9.369], [0.621, 10.269, 9.682], [4.03, 1.18, 5.835], [4.454, 4.671, 4.402], [8.316, 8.744, 4.641], [5.581, 2.272, 1.195], [6.477, 1.851, 8.411], [7.419, 7.688, 7.194], [3.354, 10.159, 4.168], [8.202, 2.295, 2.396], [9.959, 4.212, 9.692], [6.134, 0.283, 4.119], [2.512, 5.961, 6.953], [5.142, 7.759, 1.051], [10.289, 6.408, 6.814], [9.947, 1.429, 0.016], [7.866, 5.169, 8.231], [2.184, 8.893, 6.095], [7.859, 4.923, 2.727], [1.984, 4.864, 9.745], [0.301, 9.811, 3.971], [4.676, 7.736, 8.461], [2.77, 3.597, 5.691], [4.352, 1.635, 9.796], [0.903, 2.302, 8.899], [9.75, 2.028, 4.776], [8.852, 0.091, 3.332]], "Ti": [[4.223, 2.698, 4.667], [7.023, 7.636, 5.168], [8.914, 0.802, 1.468], [4.567, 9.562, 8.784], [6.933, 3.472, 1.615], [1.095, 7.204, 6.541], [3.87, 4.3, 2.418], [1.869, 5.38, 0.768], [10.107, 2.432, 9.415], [9.791, 5.62, 2.469], [4.037, 4.844, 6.488]]}}, "structure_relaxed_by_dft": {"cubic_cell_side_angstrom": 10.883, "positions_angstrom": {"Hf": [[1.345, 9.947, 7.834], [6.789, 6.619, 1.525], [2.612, 2.755, 9.977], [6.167, 6.263, 8.201], [6.55, 4.841, 4.452], [9.47, 4.687, 5.813], [2.931, 6.5, 8.931], [7.704, 1.672, 4.398]], "Nb": [[3.614, 8.598, 1.121], [4.752, 1.703, 7.691], [0.097, 0.884, 4.127], [8.559, 5.365, 9.977], [5.488, 0.57, 0.285], [0.771, 10.812, 0.604], [9.112, 8.973, 2.925], [7.599, 0.339, 7.875], [9.185, 7.952, 7.775], [4.811, 10.374, 5.201], [1.916, 8.806, 4.043], [1.478, 2.424, 6.679]], "O": [[8.051, 6.046, 5.275], [6.697, 6.256, 10.191], [10.646, 8.855, 6.959], [0.106, 3.602, 6.736], [10.239, 4.783, 4.032], [5.151, 3.233, 6.551], [8.713, 6.222, 0.84], [3.048, 2.725, 7.936], [3.458, 2.629, 3.051], [7.673, 3.829, 0.076], [8.548, 9.665, 8.426], [4.625, 10.346, 1.47], [5.552, 4.885, 1.797], [3.509, 9.5, 10.214], [5.368, 8.638, 5.484], [3.224, 7.996, 2.881], [9.01, 1.555, 8.271], [1.948, 1.343, 0.327], [6.294, 6.81, 3.607], [0.121, 1.16, 2.315], [7.36, 0.389, 0.677], [1.767, 9.609, 1.623], [1.27, 7.111, 4.632], [7.674, 8.437, 1.976], [5.577, 10.741, 7.162], [7.864, 0.478, 6.105], [10.096, 7.35, 2.854], [9.882, 9.962, 1.314], [1.534, 1.826, 4.738], [3.107, 3.886, 0.718], [2.604, 5.561, 2.418], [1.698, 7.916, 8.298], [0.749, 0.634, 6.724], [0.186, 5.074, 1.266], [2.636, 7.057, 0.088], [5.635, 5.876, 6.166], [6.025, 10.362, 9.57], [6.059, 2.889, 3.819], [4.454, 5.149, 8.34], [3.243, 10.663, 7.929], [7.844, 3.518, 5.438], [9.499, 7.085, 9.34], [0.663, 10.224, 9.721], [3.934, 1.22, 5.855], [4.435, 4.666, 4.374], [8.265, 8.707, 4.663], [5.565, 2.233, 1.139], [6.474, 1.888, 8.394], [7.361, 7.685, 7.184], [3.255, 10.221, 4.156], [8.2, 2.292, 2.417], [9.954, 4.144, 9.65], [6.03, 0.326, 4.181], [2.518, 5.996, 6.899], [5.172, 7.701, 0.97], [10.282, 6.418, 6.75], [9.987, 1.39, 0.063], [7.895, 5.179, 8.157], [2.102, 8.928, 5.995], [7.837, 4.918, 2.701], [1.979, 4.86, 9.704], [0.217, 9.76, 3.978], [4.664, 7.736, 8.519], [2.763, 3.626, 5.671], [4.323, 1.609, 9.748], [0.933, 2.196, 8.859], [9.705, 1.976, 4.822], [8.753, 0.068, 3.335]], "Ti": [[4.189, 2.687, 4.635], [6.939, 7.614, 5.158], [8.909, 0.785, 1.498], [4.535, 9.581, 8.763], [6.917, 3.432, 1.614], [1.104, 7.252, 6.449], [3.862, 4.323, 2.399], [1.878, 5.402, 0.729], [10.112, 2.354, 9.411], [9.79, 5.582, 2.472], [4.006, 4.869, 6.437]]}}, "run_times": ["melt and quench on the learned potential PET-MAD-S 1.6 (with VASP's single points, to correct its pressure), 6 runs (96 to 99 atoms): 4,082 to 7,681 s each on 4 vCPUs (AMD EPYC, Intel Xeon).", "r²SCAN+rVV10 relaxation in VASP, 6 runs (96 to 99 atoms): 640 to 5,056 s each on 16 vCPUs (AMD EPYC, Intel Xeon).", "r²SCAN response to a field in VASP, 4 runs (99 atoms): 1,629 to 3,220 s each on 16 vCPUs (AMD EPYC, Intel Xeon).", "r²SCAN+rVV10 force constants in VASP, 4 runs (99 atoms): 786 to 1,015 s each on 16 vCPUs (AMD EPYC).", "r²SCAN+rVV10 elastic constants in VASP, 6 runs (96 to 99 atoms): 1,270 to 1,962 s each on 16 vCPUs (AMD EPYC, Intel Xeon).", "HSE06 levels in VASP, 4 runs (99 atoms): 250 to 388 s each on 16 vCPUs (AMD EPYC, Intel Xeon).", "r²SCAN optical spectrum in VASP, 4 runs (99 atoms): 820 to 1,498 s each on 16 vCPUs (AMD EPYC, Intel Xeon).", "r²SCAN response to a field in VASP (again, by damped steps, as the Born charges had missed their sum rule) (99 atoms): 5,190 s on 16 vCPUs (AMD EPYC)."]}